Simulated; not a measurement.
{"formula": "In4SbAs3", "space_group": "P-43m", "property": "core-level shift in X-ray photoemission", "of": {"line": "Sb 3d", "reference": "antimony, in space group 166"}, "method": {"name": "r²SCAN without spin–orbit coupling, with a core electron taken out of one atom in a supercell of 32 atoms, and the valence electrons relaxed (ΔSCF). Our own script subtracts the reference crystal's result", "program": "VASP 6.6.1", "known_error": "In our tests on 43 lines of metals it missed the measured shifts by 0.3 eV on average, and Pd's and Pt's in intermetallics were about 0.6 too high."}, "notes": ["A positive shift is a higher binding energy than the reference's. The initial-state part is from the level's depth in the ground state, and the screening part is positive where the hole is screened less well than in the reference. Satellites, vibrations and surfaces are left out.", "The level's depth is from the crystal's own cell, and the screening part from two runs of the supercell with the same settings, with the hole and without. There the hole's atom is a species of its own, and the others may have softer PAW files.", "The reference was calculated at its measured structure."], "caution": "Some of these results are doubtful; see the notes after them.", "values": {"binding_energy_from_the_fermi_level_eV": 527.16, "binding_energy_shift_eV": -1.04, "initial_state_part_eV": -1.25, "screening_part_eV": 0.2, "counted_from": "the Fermi level", "reference_counted_from": "the Fermi level"}, "structure": {"cell": {"a": 6.195}, "sites": [["In", "4e", 0.2582, 0.2582, 0.2582], ["Sb", "1a", 0, 0, 0], ["As", "3c", 0, 0.5, 0.5]], "relaxed_in": "r²SCAN+rVV10", "starting_structure": "an ordered model of a disordered alloy, made by putting other elements into a structure from the Materials Project or the Crystallography Open Database and relaxing it with the learned potential PET-OMat"}, "ground_state": {"method": "r²SCAN+rVV10", "program": "our DFT code", "energy_above_hull_meV_per_atom": 18, "magnetic_order": "none"}, "notes_on_the_results": {"notes": ["The crystal has too few states at the Fermi level to take the hole's electron, so the supercell is left charged, with no correction for that. The energies may be too low by 0.1 to 0.3 eV.", "The remaining notes are on the crystal's structure and ground state.", "The ground state's bands, in r²SCAN+rVV10, touch or overlap only slightly, and that functional can close a real gap."]}, "run_times": {"this_property": ["VASP, r²SCAN ground state with its core levels, 2 runs: 48 s (2 atoms, 3,584 k-points) and 56 s (8 atoms, 500 k-points) on 16 vCPUs (AMD EPYC).", "VASP, r²SCAN ΔSCF core-level binding energy from a ground state and a core-hole run, 3 runs (32 atoms, 3×3×3 k-mesh): 1.7 to 2.7 min each on 16 vCPUs, summing to 6.7 min.", "Together these used 2.2 vCPU-hours.", "Its runs, timed or not, include those on its reference."]}}